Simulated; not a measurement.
{"formula": "Na6Be8O11", "space_group": "P-1", "property": "surface energy and band edges", "of": {"face": "(1 0 0)", "termination": "2 Be, with Be at 0.13 Å beneath it as cut"}, "method": {"name": "r²SCAN on a slab, with HSE06 for the band edges that are marked so", "program": "dft", "known_error": "In our tests on ten faces, ionisation energies were on average 0.4 eV off in HSE06 and 0.8 in r²SCAN, and up to 1.1 and 1.7 too low (MgO), and seven faces' affinities 0.3 and 0.4 eV off on average, and up to 0.9 and 1.2; the surface energy is untested."}, "notes": ["The band edges are the crystal's own, and leave out the face's states in the gap.", "The cut breaks 23.5 Be–O (1.55 to 1.71 Å) and 7.8 Na–O (2.32 to 2.97 Å) bonds per nm², for the two new faces together.", "The slab is bare and stoichiometric. A learned potential (PET-OMat) chose its cut and starting positions, from which r²SCAN relaxed it, with its middle held. A reconstruction may have been missed.", "The remaining notes are on the crystal's structure and ground state.", "The gap in r²SCAN is typically 20 to 30% too narrow, by our tests."], "caution": "Some of these results are doubtful; see the notes after them.", "values": {"surface_energy_J_per_m2": 0.9, "ionisation_energy_eV": 5.2, "electron_affinity_eV": 0.9, "ionisation_energy_hse06_eV": 5.96, "electron_affinity_hse06_eV": 0.62, "gap_at_face_eV": 3.88, "empty_surface_states_below_conduction_bottom_eV": 0.42, "tensile_surface_stress_averaged_over_directions_N_per_m": -0.7, "outer_atoms_move_out_from_slab_middle_A": {"Be": {"least": -0.69, "greatest": -0.03}}}, "structure": {"cell": {"a": 5.204, "b": 6.379, "c": 8.228, "alpha": 103.01, "beta": 94.43, "gamma": 103.22}, "sites": [["Na", "2i", 0.0337, 0.2584, 0.5812], ["Na", "2i", 0.1949, 0.7701, 0.7822], ["Na", "2i", 0.2208, 0.3866, 1.0003], ["Be", "2i", 0.1658, 0.9751, 0.1524], ["Be", "2i", 0.4447, 0.429, 0.3638], ["Be", "2i", 0.4642, 0.735, 0.2549], ["Be", "2i", 0.4763, 0.1364, 0.4493], ["O", "1a", 0, 0, 0], ["O", "2i", 0.2136, 0.7462, 0.149], ["O", "2i", 0.2589, 0.1723, 0.3115], ["O", "2i", 0.3311, 0.6124, 0.4914], ["O", "2i", 0.3633, 0.0501, 0.613], ["O", "2i", 0.4273, 0.4762, 0.7814]], "relaxed_in": "r²SCAN", "starting_structure": "a measured one from the Crystallography Open Database", "slab": {"atoms": 100, "thickness_A": 20.1, "surface_cell": {"a": 6.38, "b": 8.23, "gamma": 103.0}}}, "ground_state": {"method": "r²SCAN", "program": "dft", "energy_above_hull_meV_per_atom": 4, "magnetic_order": "none"}, "notes_on_the_results": {"notes": ["Relaxing forms new Be–O bonds of 1.54 Å in place of severed ones.", "It moves Na atoms by up to 2.2 Å, so the values are of a face that has rearranged, and may no longer end as it was cut.", "The lowest of the face's empty states lies only 1.32 eV under the vacuum level, and so may reach well outside the face."]}, "run_times": {"this_property": ["The learned potential PET-OMat, first guess at the structure, which DFT may not use (25 atoms): 15 s on 4 vCPUs (AMD EPYC).", "The learned potential PET-OMat, screening and relaxations of candidate slabs, 3 runs (at most 128 atoms): from 1.8 min (1 face) to 19 min (16 faces) on 16 vCPUs (AMD EPYC), summing to 24 min.", "r²SCAN relaxation in a fixed cell (75 atoms, 6 k-points, cell with vacuum, 5 steps): 28 s on 16 vCPUs (AMD EPYC).", "r²SCAN single point, 2 runs: 11 s (25 atoms, 72 k-points) and 43 s (75 atoms, 12 k-points, cell with vacuum) on 4 vCPUs (Intel Xeon 6975P-C).", "r²SCAN relaxation in a fixed cell, 4 runs (6 k-points, cell with vacuum): from 23 s (75 atoms, 6 steps) to 45 s (125 atoms, 6 steps) on 16 vCPUs (AMD EPYC), summing to 2.0 min.", "r²SCAN single point, 8 runs: from 5 s (25 atoms, 60 k-points) to 40 s (125 atoms, 12 k-points, cell with vacuum) on 16 vCPUs (AMD EPYC), summing to 2.5 min.", "r²SCAN single point with band energies, 2 runs (12 k-points, cell with vacuum): 53 s (100 atoms, bands at 20 k-points) and 90 s (125 atoms, bands at 17 k-points) on 16 vCPUs (AMD EPYC).", "r²SCAN single point with band energies, 2 runs (25 atoms, bands at 1 k-point): 11 s (24 k-points) and 13 s (30 k-points) on 4 vCPUs (AMD EPYC).", "HSE06 single point with band energies (25 atoms, 24 k-points, bands at 1 k-point): 13 s on 16 vCPUs (AMD EPYC).", "HSE06 single point, 2 runs (75 atoms, 4 k-points, cell with vacuum): 44 to 66 s each on 16 vCPUs (AMD EPYC).", "Together these used 9.0 vCPU-hours.", "These runs were for 3 cuts of its faces together."]}}